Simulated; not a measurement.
{"material": "amorphous Hf₀.₈Al₀.₂O₁.₉ on 4H-SiC", "family": "amorphous insulators on GaN and silicon carbide", "design": {"channel": "4H-SiC", "host": "Hf", "guest": "Al", "share": 0.2, "nitrogen": 0}, "what": "one periodic stack of amorphous Hf₀.₈Al₀.₂O₁.₉ and 4H-SiC(0001), with two interfaces", "formula": "Al6Hf24C120H24O69Si120", "method": "Quenched from the melt with the learned potential PET-MAD, and partly relaxed in r²SCAN with the channel's inner planes held. The barriers use this stack's line-up, HSE06 edges for the channel, and dielectric-dependent PBE0 edges for the vibrating glass. The channel is two mirrored halves, whose backs are capped with hydrogen and face each other across a gap.", "check_against_measurements": {"summary": "Barriers for holes were compared with 18 photoemission values from three groups, mostly of simple oxides on GaN. A change of insulator within one group's values was 0.63 eV off, against 1.03 eV for predicting no change, but among the metal oxides alone it was hardly better than predicting no change. Barriers for electrons failed the same check (1.6 eV off, no better than no change), and oxynitrides, the interface's own dipole and the other properties are unchecked.", "properties": {"barrier for holes": {"bar": "missed, with an error in a change of 0.63 eV, where 0.5 was allowed and predicting no change gives 1.03", "least_change_taken_as_resolved": "0.65 eV"}}, "failed": {"barrier for electrons": "an error in a change of 1.63 eV, against a bar of 0.50 and 1.60 for predicting no change"}}, "known_limit": "Against 12 measured cases on GaN and SiC, ten of this method's conduction edges were within about 0.8 eV, as often high as low. MgO's was about 3 eV too low, and that of an oxide of Al and Ti 1.5 eV too high. So a change in the barrier for electrons between insulators was no better than predicting none.", "caveats": ["By our own rule, a cell is partly crystallised if its cations' strongest Bragg peak is over half a perfect crystal's. Glassy ones have 0.15 to 0.4 of it, and some lie between.", "The hybrid's gaps of these glasses can miss those of real films by about 2 eV either way. Silica's is 9.9 eV against a measured 8.9 (Afanas'ev and Stesmans, 2000), and MgO's barriers on GaN are 2.3 eV for holes and 0.1 for electrons, against a measured 1.2 and 2.8 (Supardan and colleagues, 2019)."], "against_photoemission": "This very pair wasn't compared. In the check's HfO₂ on 4H-SiC, the insulator's conduction edge over the channel's valence edge is 0.23 eV above one group's measured value, and the barrier for holes is 0.57 eV above one group's measured value. This design may miss by another amount.", "quench_ps": 13.8, "partly_crystallised": false, "strongest_bragg_peak_of_the_cations": 0.342, "barriers_ev": {"electrons": 1.248, "holes": 2.005}, "r2scan_gap_at_one_k_point_ev": 2.978, "largest_force_left_ev_angstrom": 0.105, "structure_from_learned_potential": {"lattice_angstrom": [[9.228, 5.328, 0.0], [-9.228, 5.328, 0.0], [0.0, 0.0, 42.593]], "sites_fractional": [["Si", 0.0022, 0.5047, 0.6434], ["Si", 0.1693, 0.8351, 0.6447], ["Si", 0.0008, 0.0027, 0.6442], ["Si", 0.169, 0.3382, 0.6425], ["Si", 0.3349, 0.6687, 0.6445], ["Si", 0.3357, 0.1692, 0.643], ["Si", 0.5028, 0.5027, 0.6422], ["Si", 0.6679, 0.8344, 0.643], ["Si", 0.504, 0.0084, 0.6446], ["Si", 0.6715, 0.3379, 0.6419], ["Si", 0.8349, 0.6696, 0.6433], ["Si", 0.8383, 0.1701, 0.6432], ["C", 0.1689, 0.6692, 0.6292], ["C", 0.3343, 0.0017, 0.6291], ["C", 0.1678, 0.1691, 0.6294], ["C", 0.3356, 0.5036, 0.6283], ["C", 0.5007, 0.8373, 0.6302], ["C", 0.5021, 0.3346, 0.6283], ["C", 0.669, 0.6685, 0.628], ["C", 0.8355, 0.002, 0.6287], ["C", 0.6711, 0.1702, 0.6285], ["C", 0.8371, 0.5045, 0.6284], ["C", 0.0028, 0.8368, 0.6297], ["C", 0.0029, 0.3386, 0.6283], ["Si", 0.167, 0.667, 0.5846], ["Si", 0.3333, 0.9999, 0.5847], ["Si", 0.1665, 0.1668, 0.5845], ["Si", 0.3335, 0.5009, 0.5842], ["Si", 0.4998, 0.834, 0.585], ["Si", 0.5001, 0.3332, 0.584], ["Si", 0.6672, 0.6669, 0.5841], ["Si", 0.8338, 0.0002, 0.5844], ["Si", 0.6673, 0.1669, 0.5843], ["Si", 0.8342, 0.5008, 0.5841], ["Si", 0.0006, 0.8341, 0.5848], ["Si", 0.0004, 0.3346, 0.5842], ["C", 0.1667, 0.5, 0.5696], ["C", 0.3333, 0.8333, 0.5696], ["C", 0.1667, 1.0, 0.5696], ["C", 0.3333, 0.3333, 0.5696], ["C", 0.5, 0.6667, 0.5696], ["C", 0.5, 0.1667, 0.5696], ["C", 0.6667, 0.5, 0.5696], ["C", 0.8333, 0.8333, 0.5696], ["C", 0.6667, 1.0, 0.5696], ["C", 0.8333, 0.3333, 0.5696], ["C", 0.0, 0.6667, 0.5696], ["C", 0.0, 0.1667, 0.5696], ["Si", 0.1667, 0.5, 0.5252], ["Si", 0.3333, 0.8333, 0.5252], ["Si", 0.1667, 1.0, 0.5252], ["Si", 0.3333, 0.3333, 0.5252], ["Si", 0.5, 0.6667, 0.5252], ["Si", 0.5, 0.1667, 0.5252], ["Si", 0.6667, 0.5, 0.5252], ["Si", 0.8333, 0.8333, 0.5252], ["Si", 0.6667, 1.0, 0.5252], ["Si", 0.8333, 0.3333, 0.5252], ["Si", 0.0, 0.6667, 0.5252], ["Si", 0.0, 0.1667, 0.5252], ["C", 0.1667, 0.6667, 0.5104], ["C", 0.3333, 0.0, 0.5104], ["C", 0.1667, 0.1667, 0.5104], ["C", 0.3333, 0.5, 0.5104], ["C", 0.5, 0.8333, 0.5104], ["C", 0.5, 0.3333, 0.5104], ["C", 0.6667, 0.6667, 0.5104], ["C", 0.8333, 0.0, 0.5104], ["C", 0.6667, 0.1667, 0.5104], ["C", 0.8333, 0.5, 0.5104], ["C", 0.0, 0.8333, 0.5104], ["C", 0.0, 0.3333, 0.5104], ["Si", 0.1667, 0.6667, 0.466], ["Si", 0.3333, 0.0, 0.466], ["Si", 0.1667, 0.1667, 0.466], ["Si", 0.3333, 0.5, 0.466], ["Si", 0.5, 0.8333, 0.466], ["Si", 0.5, 0.3333, 0.466], ["Si", 0.6667, 0.6667, 0.466], ["Si", 0.8333, 0.0, 0.466], ["Si", 0.6667, 0.1667, 0.466], ["Si", 0.8333, 0.5, 0.466], ["Si", 0.0, 0.8333, 0.466], ["Si", 0.0, 0.3333, 0.466], ["C", 1.0, 0.5, 0.4514], ["C", 0.1667, 0.8333, 0.4514], ["C", 0.0, 0.0, 0.4514], ["C", 0.1667, 0.3333, 0.4514], ["C", 0.3333, 0.6667, 0.4514], ["C", 0.3333, 0.1667, 0.4514], ["C", 0.5, 0.5, 0.4514], ["C", 0.6667, 0.8333, 0.4514], ["C", 0.5, 1.0, 0.4514], ["C", 0.6667, 0.3333, 0.4514], ["C", 0.8333, 0.6667, 0.4514], ["C", 0.8333, 0.1667, 0.4514], ["Si", 1.0, 0.5, 0.4069], ["Si", 0.1667, 0.8333, 0.4069], ["Si", 0.0, 0.0, 0.4069], ["Si", 0.1667, 0.3333, 0.4069], ["Si", 0.3333, 0.6667, 0.4069], ["Si", 0.3333, 0.1667, 0.4069], ["Si", 0.5, 0.5, 0.4069], ["Si", 0.6667, 0.8333, 0.4069], ["Si", 0.5, 1.0, 0.4069], ["Si", 0.6667, 0.3333, 0.4069], ["Si", 0.8333, 0.6667, 0.4069], ["Si", 0.8333, 0.1667, 0.4069], ["C", 0.1667, 0.6667, 0.3921], ["C", 0.3333, 0.0, 0.3921], ["C", 0.1667, 0.1667, 0.3921], ["C", 0.3333, 0.5, 0.3921], ["C", 0.5, 0.8333, 0.3921], ["C", 0.5, 0.3333, 0.3921], ["C", 0.6667, 0.6667, 0.3921], ["C", 0.8333, 0.0, 0.3921], ["C", 0.6667, 0.1667, 0.3921], ["C", 0.8333, 0.5, 0.3921], ["C", 0.0, 0.8333, 0.3921], ["C", 0.0, 0.3333, 0.3921], ["H", 0.1667, 0.6667, 0.367], ["H", 0.3333, 0.0, 0.367], ["H", 0.1667, 0.1667, 0.367], ["H", 0.3333, 0.5, 0.367], ["H", 0.5, 0.8333, 0.367], ["H", 0.5, 0.3333, 0.367], ["H", 0.6667, 0.6667, 0.367], ["H", 0.8333, 0.0, 0.367], ["H", 0.6667, 0.1667, 0.367], ["H", 0.8333, 0.5, 0.367], ["H", 0.0, 0.8333, 0.367], ["H", 0.0, 0.3333, 0.367], ["Si", 0.9989, 0.5061, 0.9999], ["Si", 0.1629, 0.8369, 0.9991], ["Si", 0.9985, 0.0029, 0.0022], ["Si", 0.1651, 0.337, 0.0005], ["Si", 0.3318, 0.6687, 0.9991], ["Si", 0.3303, 0.1654, 0.9988], ["Si", 0.4944, 0.4976, 0.9997], ["Si", 0.6714, 0.8344, 0.9967], ["Si", 0.4983, 0.0035, 0.9987], ["Si", 0.6676, 0.3367, 0.0021], ["Si", 0.8296, 0.6681, 0.9991], ["Si", 0.8266, 0.1681, 0.0031], ["C", 0.1662, 0.6715, 0.0142], ["C", 0.3303, 0.0006, 0.0139], ["C", 0.1673, 0.1704, 0.0146], ["C", 0.3305, 0.5018, 0.0149], ["C", 0.5024, 0.8361, 0.012], ["C", 0.4962, 0.3315, 0.0144], ["C", 0.6631, 0.6656, 0.0135], ["C", 0.8317, 0.0015, 0.0152], ["C", 0.6617, 0.1674, 0.0163], ["C", 0.8337, 0.5046, 0.0151], ["C", 0.9966, 0.8346, 0.0149], ["C", 0.9986, 0.3373, 0.0145], ["Si", 0.1667, 0.6679, 0.0588], ["Si", 0.3328, 0.0001, 0.0587], ["Si", 0.1674, 0.1676, 0.0593], ["Si", 0.3328, 0.5004, 0.0591], ["Si", 0.5008, 0.8338, 0.0578], ["Si", 0.4988, 0.3326, 0.059], ["Si", 0.666, 0.6666, 0.0584], ["Si", 0.8324, 0.9994, 0.0594], ["Si", 0.6651, 0.1663, 0.0598], ["Si", 0.8337, 0.5013, 0.0593], ["Si", 0.9993, 0.8331, 0.0592], ["Si", 0.0003, 0.3346, 0.0593], ["C", 0.1667, 0.5, 0.0738], ["C", 0.3333, 0.8333, 0.0738], ["C", 0.1667, 1.0, 0.0738], ["C", 0.3333, 0.3333, 0.0738], ["C", 0.5, 0.6667, 0.0738], ["C", 0.5, 0.1667, 0.0738], ["C", 0.6667, 0.5, 0.0738], ["C", 0.8333, 0.8333, 0.0738], ["C", 0.6667, 1.0, 0.0738], ["C", 0.8333, 0.3333, 0.0738], ["C", 0.0, 0.6667, 0.0738], ["C", 0.0, 0.1667, 0.0738], ["Si", 0.1667, 0.5, 0.1182], ["Si", 0.3333, 0.8333, 0.1182], ["Si", 0.1667, 1.0, 0.1182], ["Si", 0.3333, 0.3333, 0.1182], ["Si", 0.5, 0.6667, 0.1182], ["Si", 0.5, 0.1667, 0.1182], ["Si", 0.6667, 0.5, 0.1182], ["Si", 0.8333, 0.8333, 0.1182], ["Si", 0.6667, 1.0, 0.1182], ["Si", 0.8333, 0.3333, 0.1182], ["Si", 0.0, 0.6667, 0.1182], ["Si", 0.0, 0.1667, 0.1182], ["C", 0.1667, 0.6667, 0.133], ["C", 0.3333, 0.0, 0.133], ["C", 0.1667, 0.1667, 0.133], ["C", 0.3333, 0.5, 0.133], ["C", 0.5, 0.8333, 0.133], ["C", 0.5, 0.3333, 0.133], ["C", 0.6667, 0.6667, 0.133], ["C", 0.8333, 0.0, 0.133], ["C", 0.6667, 0.1667, 0.133], ["C", 0.8333, 0.5, 0.133], ["C", 0.0, 0.8333, 0.133], ["C", 0.0, 0.3333, 0.133], ["Si", 0.1667, 0.6667, 0.1774], ["Si", 0.3333, 0.0, 0.1774], ["Si", 0.1667, 0.1667, 0.1774], ["Si", 0.3333, 0.5, 0.1774], ["Si", 0.5, 0.8333, 0.1774], ["Si", 0.5, 0.3333, 0.1774], ["Si", 0.6667, 0.6667, 0.1774], ["Si", 0.8333, 0.0, 0.1774], ["Si", 0.6667, 0.1667, 0.1774], ["Si", 0.8333, 0.5, 0.1774], ["Si", 0.0, 0.8333, 0.1774], ["Si", 0.0, 0.3333, 0.1774], ["C", 1.0, 0.5, 0.192], ["C", 0.1667, 0.8333, 0.192], ["C", 0.0, 0.0, 0.192], ["C", 0.1667, 0.3333, 0.192], ["C", 0.3333, 0.6667, 0.192], ["C", 0.3333, 0.1667, 0.192], ["C", 0.5, 0.5, 0.192], ["C", 0.6667, 0.8333, 0.192], ["C", 0.5, 1.0, 0.192], ["C", 0.6667, 0.3333, 0.192], ["C", 0.8333, 0.6667, 0.192], ["C", 0.8333, 0.1667, 0.192], ["Si", 1.0, 0.5, 0.2365], ["Si", 0.1667, 0.8333, 0.2365], ["Si", 0.0, 0.0, 0.2365], ["Si", 0.1667, 0.3333, 0.2365], ["Si", 0.3333, 0.6667, 0.2365], ["Si", 0.3333, 0.1667, 0.2365], ["Si", 0.5, 0.5, 0.2365], ["Si", 0.6667, 0.8333, 0.2365], ["Si", 0.5, 1.0, 0.2365], ["Si", 0.6667, 0.3333, 0.2365], ["Si", 0.8333, 0.6667, 0.2365], ["Si", 0.8333, 0.1667, 0.2365], ["C", 0.1667, 0.6667, 0.2513], ["C", 0.3333, 0.0, 0.2513], ["C", 0.1667, 0.1667, 0.2513], ["C", 0.3333, 0.5, 0.2513], ["C", 0.5, 0.8333, 0.2513], ["C", 0.5, 0.3333, 0.2513], ["C", 0.6667, 0.6667, 0.2513], ["C", 0.8333, 0.0, 0.2513], ["C", 0.6667, 0.1667, 0.2513], ["C", 0.8333, 0.5, 0.2513], ["C", 0.0, 0.8333, 0.2513], ["C", 0.0, 0.3333, 0.2513], ["H", 0.1667, 0.6667, 0.2764], ["H", 0.3333, 0.0, 0.2764], ["H", 0.1667, 0.1667, 0.2764], ["H", 0.3333, 0.5, 0.2764], ["H", 0.5, 0.8333, 0.2764], ["H", 0.5, 0.3333, 0.2764], ["H", 0.6667, 0.6667, 0.2764], ["H", 0.8333, 0.0, 0.2764], ["H", 0.6667, 0.1667, 0.2764], ["H", 0.8333, 0.5, 0.2764], ["H", 0.0, 0.8333, 0.2764], ["H", 0.0, 0.3333, 0.2764], ["O", 0.7473, 0.4576, 0.7933], ["Hf", 0.1763, 0.5301, 0.9288], ["O", 0.3245, 0.6564, 0.6835], ["O", 0.8204, 0.3185, 0.731], ["O", 0.4636, 0.6278, 0.8183], ["O", 0.2592, 0.4205, 0.7893], ["O", 0.3396, 0.8009, 0.7504], ["O", 0.5197, 0.34, 0.9093], ["O", 0.3152, 0.6536, 0.9612], ["O", 0.7458, 0.9577, 0.7422], ["O", 0.7039, 0.8394, 0.9594], ["O", 0.8376, 0.5216, 0.9044], ["Hf", 0.3503, 0.3462, 0.9282], ["O", 0.6696, 0.1381, 0.8063], ["O", 0.3719, 0.2052, 0.8417], ["O", 0.1553, 0.3316, 0.9605], ["O", 0.6794, 0.3452, 0.8563], ["O", 0.1501, 0.2792, 0.8416], ["Hf", 0.57, 0.1987, 0.9331], ["Hf", 0.1763, 0.1022, 0.7184], ["O", 0.4774, 0.3695, 0.7952], ["Hf", 0.9559, 0.1615, 0.938], ["O", 0.9778, 0.5317, 0.8468], ["Hf", 0.5748, 0.2642, 0.8167], ["Hf", 0.3593, 0.4903, 0.7123], ["O", 0.3192, 0.0505, 0.7348], ["Hf", 0.0663, 0.2513, 0.7938], ["O", 0.0081, 0.016, 0.9628], ["O", 0.4858, 0.603, 0.7491], ["Al", 0.7478, 0.06, 0.8302], ["Hf", 0.6301, 0.547, 0.7717], ["O", 0.0049, 0.9675, 0.8444], ["Hf", 0.9988, 0.3329, 0.7109], ["O", 0.1687, 0.3446, 0.6815], ["O", 0.1073, 0.6526, 0.9081], ["O", 0.8146, 0.6613, 0.8551], ["O", 0.3895, 0.0387, 0.7993], ["O", 0.0001, 0.509, 0.6835], ["O", 0.6777, 0.3492, 0.6805], ["O", 0.9959, 0.2082, 0.7461], ["O", 0.735, 0.7314, 0.8003], ["O", 0.611, 0.3988, 0.7348], ["O", 0.8621, 0.1823, 0.6809], ["Hf", 0.8136, 0.5174, 0.7156], ["O", 0.4974, 0.0246, 0.9607], ["O", 0.145, 0.844, 0.9603], ["Hf", 0.3646, 0.3961, 0.8301], ["O", 0.5703, 0.0988, 0.7474], ["Al", 0.9701, 0.6523, 0.937], ["Hf", 0.8548, 0.3529, 0.8784], ["O", 0.4973, 0.502, 0.6802], ["O", 0.1726, 0.824, 0.6832], ["O", 0.0019, 0.0022, 0.6837], ["O", 0.0021, 0.6156, 0.7418], ["O", 0.6771, 0.6767, 0.9001], ["O", 0.2863, 0.3002, 0.732], ["O", 0.0049, 0.3301, 0.9089], ["O", 0.8601, 0.0558, 0.799], ["Hf", 0.977, 0.5561, 0.7986], ["O", 0.7797, 0.6773, 0.7393], ["O", 0.1569, 0.1427, 0.9105], ["O", 0.1875, 0.6392, 0.7999], ["O", 0.3149, 0.1533, 0.9585], ["O", 0.6649, 0.899, 0.8494], ["O", 0.1311, 0.0948, 0.7923], ["Hf", 0.3464, 0.6318, 0.7812], ["O", 0.1914, 0.5137, 0.7328], ["O", 0.946, 0.35, 0.7906], ["O", 0.6767, 0.8298, 0.6806], ["Al", 0.6705, 0.5059, 0.8859], ["O", 0.9874, 0.8243, 0.9144], ["Hf", 0.0102, 0.7142, 0.8716], ["Hf", 0.7718, 0.1437, 0.7619], ["O", 0.47, 0.4747, 0.9622], ["O", 0.3389, 0.1707, 0.682], ["Al", 0.3945, 0.9799, 0.7618], ["Hf", 0.1874, 0.6953, 0.7162], ["Hf", 0.5218, 0.1945, 0.7112], ["O", 0.868, 0.9968, 0.9078], ["O", 0.8379, 0.6737, 0.9603], ["Hf", 0.8139, 0.8573, 0.7145], ["O", 0.0045, 0.5239, 0.961], ["O", 0.5123, 0.0412, 0.6822], ["O", 0.7048, 0.1946, 0.9048], ["O", 0.8362, 0.6677, 0.6819], ["Al", 0.7931, 0.8046, 0.9275], ["Hf", 0.2184, 0.0062, 0.8255], ["Hf", 0.0153, 0.1147, 0.8714], ["O", 0.0035, 0.9408, 0.742], ["Al", 0.1282, 0.9846, 0.9378], ["O", 0.6775, 0.3425, 0.9641], ["Hf", 0.6572, 0.7131, 0.8473], ["Hf", 0.9366, 0.8983, 0.7875], ["O", 0.8769, 0.1897, 0.8557], ["O", 0.1993, 0.8762, 0.8596], ["O", 0.8161, 0.1668, 0.965], ["O", 0.5302, 0.4952, 0.859], ["O", 0.0391, 0.7953, 0.8013], ["O", 0.3024, 0.4749, 0.9055]]}, "structure_after_r2scan": {"lattice_angstrom": [[9.228, 5.328, 0.0], [-9.228, 5.328, 0.0], [0.0, 0.0, 42.593]], "sites_fractional": [["Si", 0.0018, 0.4997, 0.6435], ["Si", 0.17, 0.8315, 0.6449], ["Si", 0.002, 0.9994, 0.6431], ["Si", 0.1682, 0.3343, 0.6423], ["Si", 0.3347, 0.6641, 0.6446], ["Si", 0.3394, 0.1664, 0.6426], ["Si", 0.5026, 0.4994, 0.6424], ["Si", 0.6693, 0.8324, 0.6432], ["Si", 0.5052, 0.0033, 0.6436], ["Si", 0.6715, 0.3341, 0.6415], ["Si", 0.8348, 0.6659, 0.6431], ["Si", 0.8382, 0.1659, 0.6429], ["C", 0.1688, 0.6656, 0.6295], ["C", 0.335, 0.998, 0.6289], ["C", 0.1699, 0.1667, 0.6294], ["C", 0.3355, 0.5, 0.6283], ["C", 0.5012, 0.8328, 0.6301], ["C", 0.5035, 0.333, 0.628], ["C", 0.669, 0.6659, 0.6282], ["C", 0.836, 0.9991, 0.6283], ["C", 0.6716, 0.1672, 0.6281], ["C", 0.8373, 0.5015, 0.6284], ["C", 0.0032, 0.8329, 0.6295], ["C", 0.0023, 0.3347, 0.6282], ["Si", 0.167, 0.6664, 0.5847], ["Si", 0.3332, 0.9991, 0.5846], ["Si", 0.1671, 0.1665, 0.5845], ["Si", 0.3335, 0.5003, 0.5842], ["Si", 0.4998, 0.833, 0.5849], ["Si", 0.5003, 0.3331, 0.584], ["Si", 0.6671, 0.6665, 0.5842], ["Si", 0.8337, 0.9997, 0.5843], ["Si", 0.6675, 0.1665, 0.5842], ["Si", 0.8342, 0.5004, 0.5841], ["Si", 0.0006, 0.8332, 0.5847], ["Si", 0.0003, 0.334, 0.5841], ["C", 0.1667, 0.5, 0.5696], ["C", 0.3333, 0.8333, 0.5696], ["C", 0.1667, 1.0, 0.5696], ["C", 0.3333, 0.3333, 0.5696], ["C", 0.5, 0.6667, 0.5696], ["C", 0.5, 0.1667, 0.5696], ["C", 0.6667, 0.5, 0.5696], ["C", 0.8333, 0.8333, 0.5696], ["C", 0.6667, 1.0, 0.5696], ["C", 0.8333, 0.3333, 0.5696], ["C", 0.0, 0.6667, 0.5696], ["C", 0.0, 0.1667, 0.5696], ["Si", 0.1667, 0.5, 0.5252], ["Si", 0.3333, 0.8333, 0.5252], ["Si", 0.1667, 1.0, 0.5252], ["Si", 0.3333, 0.3333, 0.5252], ["Si", 0.5, 0.6667, 0.5252], ["Si", 0.5, 0.1667, 0.5252], ["Si", 0.6667, 0.5, 0.5252], ["Si", 0.8333, 0.8333, 0.5252], ["Si", 0.6667, 1.0, 0.5252], ["Si", 0.8333, 0.3333, 0.5252], ["Si", 0.0, 0.6667, 0.5252], ["Si", 0.0, 0.1667, 0.5252], ["C", 0.1667, 0.6667, 0.5104], ["C", 0.3333, 0.0, 0.5104], ["C", 0.1667, 0.1667, 0.5104], ["C", 0.3333, 0.5, 0.5104], ["C", 0.5, 0.8333, 0.5104], ["C", 0.5, 0.3333, 0.5104], ["C", 0.6667, 0.6667, 0.5104], ["C", 0.8333, 0.0, 0.5104], ["C", 0.6667, 0.1667, 0.5104], ["C", 0.8333, 0.5, 0.5104], ["C", 0.0, 0.8333, 0.5104], ["C", 0.0, 0.3333, 0.5104], ["Si", 0.1667, 0.6667, 0.466], ["Si", 0.3333, 0.0, 0.466], ["Si", 0.1667, 0.1667, 0.466], ["Si", 0.3333, 0.5, 0.466], ["Si", 0.5, 0.8333, 0.466], ["Si", 0.5, 0.3333, 0.466], ["Si", 0.6667, 0.6667, 0.466], ["Si", 0.8333, 0.0, 0.466], ["Si", 0.6667, 0.1667, 0.466], ["Si", 0.8333, 0.5, 0.466], ["Si", 0.0, 0.8333, 0.466], ["Si", 0.0, 0.3333, 0.466], ["C", 1.0, 0.5, 0.4514], ["C", 0.1667, 0.8333, 0.4514], ["C", 0.0, 0.0, 0.4514], ["C", 0.1667, 0.3333, 0.4514], ["C", 0.3333, 0.6667, 0.4514], ["C", 0.3333, 0.1667, 0.4514], ["C", 0.5, 0.5, 0.4514], ["C", 0.6667, 0.8333, 0.4514], ["C", 0.5, 1.0, 0.4514], ["C", 0.6667, 0.3333, 0.4514], ["C", 0.8333, 0.6667, 0.4514], ["C", 0.8333, 0.1667, 0.4514], ["Si", 1.0, 0.5, 0.4069], ["Si", 0.1667, 0.8333, 0.4069], ["Si", 0.0, 0.0, 0.4069], ["Si", 0.1667, 0.3333, 0.4069], ["Si", 0.3333, 0.6667, 0.4069], ["Si", 0.3333, 0.1667, 0.4069], ["Si", 0.5, 0.5, 0.4069], ["Si", 0.6667, 0.8333, 0.4069], ["Si", 0.5, 1.0, 0.4069], ["Si", 0.6667, 0.3333, 0.4069], ["Si", 0.8333, 0.6667, 0.4069], ["Si", 0.8333, 0.1667, 0.4069], ["C", 0.1667, 0.6667, 0.3921], ["C", 0.3333, 0.0, 0.3921], ["C", 0.1667, 0.1667, 0.3921], ["C", 0.3333, 0.5, 0.3921], ["C", 0.5, 0.8333, 0.3921], ["C", 0.5, 0.3333, 0.3921], ["C", 0.6667, 0.6667, 0.3921], ["C", 0.8333, 0.0, 0.3921], ["C", 0.6667, 0.1667, 0.3921], ["C", 0.8333, 0.5, 0.3921], ["C", 0.0, 0.8333, 0.3921], ["C", 0.0, 0.3333, 0.3921], ["H", 0.1667, 0.6667, 0.367], ["H", 0.3333, 0.0, 0.367], ["H", 0.1667, 0.1667, 0.367], ["H", 0.3333, 0.5, 0.367], ["H", 0.5, 0.8333, 0.367], ["H", 0.5, 0.3333, 0.367], ["H", 0.6667, 0.6667, 0.367], ["H", 0.8333, 0.0, 0.367], ["H", 0.6667, 0.1667, 0.367], ["H", 0.8333, 0.5, 0.367], ["H", 0.0, 0.8333, 0.367], ["H", 0.0, 0.3333, 0.367], ["Si", 0.9972, 0.503, 0.0], ["Si", 0.1622, 0.8351, 0.9994], ["Si", 0.9966, 0.0004, 0.0025], ["Si", 0.1629, 0.3338, 0.0006], ["Si", 0.3293, 0.6657, 0.9988], ["Si", 0.3294, 0.1633, 0.9993], ["Si", 0.4932, 0.4956, 0.9999], ["Si", 0.6689, 0.8319, 0.9975], ["Si", 0.4966, 0.0007, 0.9992], ["Si", 0.666, 0.3341, 0.0021], ["Si", 0.8282, 0.6653, 0.9995], ["Si", 0.8257, 0.1657, 0.0036], ["C", 0.1647, 0.6692, 0.0142], ["C", 0.3295, 0.9987, 0.0144], ["C", 0.1657, 0.168, 0.0148], ["C", 0.3291, 0.4997, 0.0148], ["C", 0.4999, 0.8332, 0.0122], ["C", 0.4957, 0.3303, 0.0146], ["C", 0.6617, 0.6634, 0.0139], ["C", 0.8302, 0.9993, 0.0156], ["C", 0.6608, 0.1654, 0.0164], ["C", 0.8321, 0.5019, 0.0151], ["C", 0.9953, 0.8325, 0.015], ["C", 0.9973, 0.3353, 0.0147], ["Si", 0.1665, 0.6675, 0.0587], ["Si", 0.3327, 0.9997, 0.0588], ["Si", 0.1672, 0.1673, 0.0592], ["Si", 0.3325, 0.5, 0.059], ["Si", 0.5002, 0.8332, 0.0579], ["Si", 0.4987, 0.3322, 0.059], ["Si", 0.6657, 0.666, 0.0585], ["Si", 0.8322, 0.9989, 0.0595], ["Si", 0.665, 0.166, 0.0598], ["Si", 0.8335, 0.5008, 0.0592], ["Si", 0.999, 0.8327, 0.0592], ["Si", 0.0001, 0.3344, 0.0593], ["C", 0.1667, 0.5, 0.0738], ["C", 0.3333, 0.8333, 0.0738], ["C", 0.1667, 1.0, 0.0738], ["C", 0.3333, 0.3333, 0.0738], ["C", 0.5, 0.6667, 0.0738], ["C", 0.5, 0.1667, 0.0738], ["C", 0.6667, 0.5, 0.0738], ["C", 0.8333, 0.8333, 0.0738], ["C", 0.6667, 1.0, 0.0738], ["C", 0.8333, 0.3333, 0.0738], ["C", 0.0, 0.6667, 0.0738], ["C", 0.0, 0.1667, 0.0738], ["Si", 0.1667, 0.5, 0.1182], ["Si", 0.3333, 0.8333, 0.1182], ["Si", 0.1667, 1.0, 0.1182], ["Si", 0.3333, 0.3333, 0.1182], ["Si", 0.5, 0.6667, 0.1182], ["Si", 0.5, 0.1667, 0.1182], ["Si", 0.6667, 0.5, 0.1182], ["Si", 0.8333, 0.8333, 0.1182], ["Si", 0.6667, 1.0, 0.1182], ["Si", 0.8333, 0.3333, 0.1182], ["Si", 0.0, 0.6667, 0.1182], ["Si", 0.0, 0.1667, 0.1182], ["C", 0.1667, 0.6667, 0.133], ["C", 0.3333, 0.0, 0.133], ["C", 0.1667, 0.1667, 0.133], ["C", 0.3333, 0.5, 0.133], ["C", 0.5, 0.8333, 0.133], ["C", 0.5, 0.3333, 0.133], ["C", 0.6667, 0.6667, 0.133], ["C", 0.8333, 0.0, 0.133], ["C", 0.6667, 0.1667, 0.133], ["C", 0.8333, 0.5, 0.133], ["C", 0.0, 0.8333, 0.133], ["C", 0.0, 0.3333, 0.133], ["Si", 0.1667, 0.6667, 0.1774], ["Si", 0.3333, 0.0, 0.1774], ["Si", 0.1667, 0.1667, 0.1774], ["Si", 0.3333, 0.5, 0.1774], ["Si", 0.5, 0.8333, 0.1774], ["Si", 0.5, 0.3333, 0.1774], ["Si", 0.6667, 0.6667, 0.1774], ["Si", 0.8333, 0.0, 0.1774], ["Si", 0.6667, 0.1667, 0.1774], ["Si", 0.8333, 0.5, 0.1774], ["Si", 0.0, 0.8333, 0.1774], ["Si", 0.0, 0.3333, 0.1774], ["C", 1.0, 0.5, 0.192], ["C", 0.1667, 0.8333, 0.192], ["C", 0.0, 0.0, 0.192], ["C", 0.1667, 0.3333, 0.192], ["C", 0.3333, 0.6667, 0.192], ["C", 0.3333, 0.1667, 0.192], ["C", 0.5, 0.5, 0.192], ["C", 0.6667, 0.8333, 0.192], ["C", 0.5, 1.0, 0.192], ["C", 0.6667, 0.3333, 0.192], ["C", 0.8333, 0.6667, 0.192], ["C", 0.8333, 0.1667, 0.192], ["Si", 1.0, 0.5, 0.2365], ["Si", 0.1667, 0.8333, 0.2365], ["Si", 0.0, 0.0, 0.2365], ["Si", 0.1667, 0.3333, 0.2365], ["Si", 0.3333, 0.6667, 0.2365], ["Si", 0.3333, 0.1667, 0.2365], ["Si", 0.5, 0.5, 0.2365], ["Si", 0.6667, 0.8333, 0.2365], ["Si", 0.5, 1.0, 0.2365], ["Si", 0.6667, 0.3333, 0.2365], ["Si", 0.8333, 0.6667, 0.2365], ["Si", 0.8333, 0.1667, 0.2365], ["C", 0.1667, 0.6667, 0.2513], ["C", 0.3333, 0.0, 0.2513], ["C", 0.1667, 0.1667, 0.2513], ["C", 0.3333, 0.5, 0.2513], ["C", 0.5, 0.8333, 0.2513], ["C", 0.5, 0.3333, 0.2513], ["C", 0.6667, 0.6667, 0.2513], ["C", 0.8333, 0.0, 0.2513], ["C", 0.6667, 0.1667, 0.2513], ["C", 0.8333, 0.5, 0.2513], ["C", 0.0, 0.8333, 0.2513], ["C", 0.0, 0.3333, 0.2513], ["H", 0.1667, 0.6667, 0.2764], ["H", 0.3333, 0.0, 0.2764], ["H", 0.1667, 0.1667, 0.2764], ["H", 0.3333, 0.5, 0.2764], ["H", 0.5, 0.8333, 0.2764], ["H", 0.5, 0.3333, 0.2764], ["H", 0.6667, 0.6667, 0.2764], ["H", 0.8333, 0.0, 0.2764], ["H", 0.6667, 0.1667, 0.2764], ["H", 0.8333, 0.5, 0.2764], ["H", 0.0, 0.8333, 0.2764], ["H", 0.0, 0.3333, 0.2764], ["O", 0.7348, 0.431, 0.7927], ["Hf", 0.1717, 0.5258, 0.9284], ["O", 0.321, 0.6466, 0.6834], ["O", 0.8048, 0.2952, 0.7301], ["O", 0.4443, 0.601, 0.819], ["O", 0.2454, 0.39, 0.7896], ["O", 0.3308, 0.7763, 0.7504], ["O", 0.515, 0.3322, 0.9101], ["O", 0.3099, 0.6483, 0.961], ["O", 0.7647, 0.9237, 0.7463], ["O", 0.6991, 0.8345, 0.9602], ["O", 0.8261, 0.5074, 0.9045], ["Hf", 0.3466, 0.3406, 0.9293], ["O", 0.6548, 0.1065, 0.8056], ["O", 0.3565, 0.1746, 0.8397], ["O", 0.151, 0.3263, 0.9606], ["O", 0.6675, 0.3007, 0.8543], ["O", 0.1412, 0.2529, 0.8426], ["Hf", 0.5653, 0.1906, 0.9337], ["Hf", 0.1844, 0.0787, 0.7155], ["O", 0.4691, 0.3497, 0.7954], ["Hf", 0.9511, 0.1572, 0.9378], ["O", 0.964, 0.5193, 0.8473], ["Hf", 0.5594, 0.2336, 0.8157], ["Hf", 0.3499, 0.4678, 0.7121], ["O", 0.3327, 0.0397, 0.7339], ["Hf", 0.0513, 0.229, 0.7968], ["O", 0.0042, 0.0117, 0.9632], ["O", 0.473, 0.5743, 0.7497], ["Al", 0.7364, 0.04, 0.8316], ["Hf", 0.6204, 0.5231, 0.7714], ["O", 0.0123, 0.9341, 0.8527], ["Hf", 0.9924, 0.3173, 0.7118], ["O", 0.1632, 0.3389, 0.6811], ["O", 0.0974, 0.6446, 0.9079], ["O", 0.7941, 0.6372, 0.8558], ["O", 0.3775, 0.0132, 0.7974], ["O", 0.9976, 0.4993, 0.6836], ["O", 0.6791, 0.3412, 0.68], ["O", 0.9842, 0.193, 0.7476], ["O", 0.7175, 0.7063, 0.8003], ["O", 0.6072, 0.3831, 0.7344], ["O", 0.8597, 0.1731, 0.6807], ["Hf", 0.8107, 0.5036, 0.7153], ["O", 0.4954, 0.0192, 0.9613], ["O", 0.1465, 0.8439, 0.9608], ["Hf", 0.3553, 0.3698, 0.8307], ["O", 0.5712, 0.0639, 0.7461], ["Al", 0.9568, 0.6356, 0.9363], ["Hf", 0.8469, 0.3371, 0.8779], ["O", 0.4959, 0.4956, 0.6804], ["O", 0.172, 0.8211, 0.6837], ["O", 0.0045, 0.995, 0.6824], ["O", 0.9968, 0.5949, 0.7406], ["O", 0.6656, 0.6658, 0.9019], ["O", 0.2696, 0.2736, 0.7305], ["O", 0.0028, 0.324, 0.9085], ["O", 0.8468, 0.0293, 0.8008], ["Hf", 0.9615, 0.5393, 0.8001], ["O", 0.7815, 0.6637, 0.7409], ["O", 0.1513, 0.1325, 0.9114], ["O", 0.1691, 0.6075, 0.799], ["O", 0.3143, 0.1517, 0.9592], ["O", 0.6575, 0.8788, 0.8507], ["O", 0.0978, 0.0568, 0.794], ["Hf", 0.3293, 0.601, 0.781], ["O", 0.1866, 0.4966, 0.7328], ["O", 0.9268, 0.3211, 0.7919], ["O", 0.6813, 0.83, 0.681], ["Al", 0.6613, 0.5016, 0.8887], ["O", 0.9806, 0.8139, 0.9151], ["Hf", 0.9988, 0.7106, 0.8714], ["Hf", 0.7686, 0.1196, 0.7632], ["O", 0.4689, 0.4721, 0.9623], ["O", 0.3505, 0.165, 0.6814], ["Al", 0.3944, 0.9568, 0.7607], ["Hf", 0.1832, 0.6797, 0.7152], ["Hf", 0.5367, 0.1785, 0.7112], ["O", 0.8604, 0.9854, 0.909], ["O", 0.8336, 0.6665, 0.9606], ["Hf", 0.8228, 0.8375, 0.7116], ["O", 1.0, 0.5167, 0.961], ["O", 0.5166, 0.0279, 0.6814], ["O", 0.7069, 0.1874, 0.9075], ["O", 0.8341, 0.6625, 0.6822], ["Al", 0.7831, 0.7969, 0.9284], ["Hf", 0.1997, 0.9719, 0.823], ["Hf", 0.0092, 0.0909, 0.8731], ["O", 0.0142, 0.9193, 0.7386], ["Al", 0.121, 0.9752, 0.9388], ["O", 0.6736, 0.336, 0.964], ["Hf", 0.6388, 0.6897, 0.8462], ["Hf", 0.9087, 0.8727, 0.7812], ["O", 0.8707, 0.1714, 0.856], ["O", 0.1928, 0.8363, 0.8542], ["O", 0.8162, 0.163, 0.9655], ["O", 0.5179, 0.4719, 0.8601], ["O", 0.0111, 0.7671, 0.7995], ["O", 0.2984, 0.468, 0.9061]]}, "definitions": "The barrier for holes is the channel's valence edge less the insulator's, and that for electrons is the insulator's conduction edge less the channel's. By our own rule, the glass's valence edge passes over one filled level for every 20 anions, which in oxides usually puts it 0.2 to 0.7 eV under the highest, and with nitrogen can put it further. Its conduction edge passes over up to as many empty levels that are spread over fewer than ten atoms.", "run_times": ["r²SCAN and HSE06 on the channel's crystal (8 atoms): 8 s on 16 vCPUs (Intel Xeon).", "melt, quench and vibrations of the glass with PET-MAD, 6 runs (116 atoms): 1,861 to 2,797 s each on 4 vCPUs (AMD EPYC).", "r²SCAN relaxation of the glass in the DFT code, 6 runs (116 atoms): 190 to 754 s each on 16 vCPUs (AMD EPYC, Intel Xeon).", "levels of the glass in the DFT code, once with HSE06 and twice with dielectric-dependent PBE0, 6 runs (116 atoms): 586 to 992 s each on 16 vCPUs (AMD EPYC, Intel Xeon).", "melt and quench of the insulator on the channel with PET-MAD, 10 runs (267 atoms): 998 to 1,967 s each on 16 vCPUs (AMD EPYC).", "r²SCAN relaxation of the stack in the DFT code, 10 runs (363 atoms): 202 to 383 s each on 16 vCPUs (AMD EPYC, Intel Xeon)."]}